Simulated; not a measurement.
{"formula": "Sc6Ru2Al", "space_group": "Immm", "property": "Mössbauer parameters", "of": {"nucleus": "99Ru"}, "method": {"name": "r²SCAN", "program": "dft", "known_error": "In our tests its isomer shifts missed 11 measured ones by 0.06 mm/s on average, of a range of 1.9."}, "notes": ["The parameters are for atoms at rest. Velocities are for the γ ray of 89.4 keV. The coupling is eQVzz, for the excited level's tabulated quadrupole moment Q of +231 mb (Stone, IAEA, INDC(NDS)-0833, 2021). A site's number counts its element's sites in the structure's order.", "The isomer shift is against Ru metal, from the density at the nucleus by a straight line that is fitted to the measured shifts of 11 sites. Four of those are complex ions, which we calculated in salts of our own choice. We haven't compared this nucleus's calculated couplings with measured ones.", "Where the asymmetry is near 1, the signs and Vzz's axis say little."], "caution": "Some of these results are doubtful; see the notes after them.", "values": {"sites": {"Ru1": {"isomer_shift_mm_per_s": 0.23, "quadrupole_coupling_mm_per_s": 0.82, "Vzz_1e21_V_per_m2": 10.6, "asymmetry": 0.98}, "Ru2": {"isomer_shift_mm_per_s": 0.34, "quadrupole_coupling_mm_per_s": 0.31, "Vzz_1e21_V_per_m2": 4.0, "asymmetry": 0.27, "Vzz_axis": "along a"}}, "mean_isomer_shift_mm_per_s": 0.28}, "structure": {"cell": {"a": 8.672, "b": 8.764, "c": 9.801}, "sites": [["Sc", "8l", 0, 0.2983, 0.2411], ["Sc", "8m", 0.1925, 0, 0.1685], ["Sc", "8n", 0.2866, 0.3181, 0], ["Ru", "4g", 0, 0.1797, 0], ["Ru", "4i", 0, 0, 0.3634], ["Al", "2b", 0, 0.5, 0.5], ["Al", "2d", 0.5, 0, 0.5]], "relaxed_in": "r²SCAN", "starting_structure": "a guess, made by putting other elements into a known structure and scaling its cell"}, "ground_state": {"method": "r²SCAN", "program": "dft", "energy_above_hull_meV_per_atom": 46, "magnetic_order": "none"}, "notes_on_the_results": {"notes": ["At Ru1 the asymmetry is so near 1 that the quadrupole coupling and Vzz have no sign.", "By Löwdin's projections, Ru1's d orbitals hold 7.66 electrons, and dxy + dx²−y² − (dxz + dyz)/2 − dz² is +0.13, with z along the axis of Vzz; Ru2's d orbitals hold 7.69 electrons, and dxy + dx²−y² − (dxz + dyz)/2 − dz² is −0.05, with z along the axis of Vzz. These counts move charge from anions to cations, so they compare only between sites with like neighbours, and to about 0.03 electron. A positive imbalance makes Vzz more positive, but uneven p orbitals, which aren't counted, often outweigh it."]}, "run_times": {"this_property": ["r²SCAN single point with electric field gradients, 2 runs (18 atoms): 23 s (256 k-points) and 34 s (8×8×8 k-mesh) on 16 vCPUs (Intel Xeon).", "r²SCAN single point (18 atoms, 256 k-points): 40 s on 16 vCPUs (Intel Xeon).", "Together these used 26 vCPU-minutes."]}}